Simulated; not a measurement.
{"title": "The residual resistivity of V3Si (A15) with V on sites of Si, 6.2 for each 100 of all its sites, which is 25% of its Si sites", "composition, at.%": {"V": 81.2, "Si": 18.8}, "the perfect crystal": "V3Si (A15), Pm-3n (223)", "series": ["The residual resistivity of V3Si (A15) with V on sites of Si", "The residual resistivity of V3Si (A15) with defects, about 6 for each 100 of all the crystal's sites", "The residual resistivity of silicides with the other element on sites of Si, about 6 for each 100 of all the crystal's sites"], "method": "The Kubo–Greenwood formula, summed by our own script on the levels and velocities of plane-wave PAW DFT in VASP 6.6.1, in r²SCAN, PBEsol and LDA, all on structures that PBEsol relaxed at 400 eV on 2×2×2 k-points. Each method has one self-consistent run on each cell, on 8 other inequivalent k-points, at 400 eV, with a Gaussian smearing of 0.1 eV and the PBE PAW datasets Si and V_pv. These cells have no spin, since PBEsol, begun with parallel moments, had kept none over 0.15 μB by the end of its relaxation, though its iterations can lose weak ones. The perfect crystal was run without spin, though r²SCAN gives it moments in some of our other runs. A periodic cell conducts perfectly by itself, so each one's conductivity, as a mean over directions, was summed with an added scattering rate η of 0.1 to 0.5 eV (a Lorentzian's half width), and fitted to 1/(ρ + aη) + cη. The result is the cells' mean ρ, and the extrapolation is our own. The atoms are at rest, so it leaves out phonons, as well as grain boundaries, surfaces, spin–orbit coupling and localisation beyond the cell.", "structures found by": "Three supercells of different shapes each had 144 V and 48 Si sites. In each, 12 random Si atoms were replaced by V. Each cell was shaken and relaxed on the learned potential PET-MAD, and PBEsol then relaxed its atoms and its cell. The disorder is frozen in, and wasn't annealed. We didn't calculate whether the crystal would hold so much, or would hold it in this form, so a real film may instead have other defects, clusters or a second phase.", "our tests": "We compared about 680 of our results with about 3 defects for each 100 sites, in PBEsol, with the dilute limit by another method and program, which they needn't match exactly. In hosts with ample carriers, about 530 defects with no spin gave a median of 0.99 times that limit, with four fifths between 0.78 and 1.22 times, and all between 0.3 and 2.5. Another 70 weak scatterers, whose limit is under 5 µΩ·cm, gave 0.8 to 2.3 times, and 34 that were run with spin 0.2 to 1.9. In semimetals and other hosts with few carriers, 46 gave 0.1 to 3.3 times. That leaves out the cases that we call unresolved and ten whose guests lay in another place, and no larger amount was compared. The functionals share these errors, so their spread is no bound on them.", "lab check": "This method narrowly passed its lab check on crystals. r²SCAN (or PBEsol, for three with moments) was off by a factor of 1.32 on average, where our limit for passing is 1.35, against the measured residual resistivities of 21 crystals with 2 to 26% of vacancies or solutes. It gave 0.6 to 1.3 times the measured value, but 3.5 times for one nitride whose perfect crystal is unstable. It put in the right order all ten pairs that differ only in amount, and whose measured values differ by over 20%. None had interstitials or exchanged atoms, and none was of NiAl, TiN, Ru, Mo, Rh or Ir.", "doubts": ["The perfect crystal should give zero, but gives 12 µΩ·cm in r²SCAN, 15 µΩ·cm in PBEsol and 15 µΩ·cm in LDA, as the fit can take low transitions between a crystal's own bands for scattering. This value may be too high by about as much.", "These cells have no spin, though r²SCAN gives their host or guest moments in some of our other runs. So r²SCAN's value may not be for its own lowest state.", "Some of these results are doubtful; see the notes after them."], "results": {"r²SCAN": {"the residual resistivity, in µΩ·cm": 74.0, "the same from each cell alone, µΩ·cm": [73.0, 75.1, 73.9], "the same from η of 0.2 to 0.6 eV, µΩ·cm": 78.8, "the same for the perfect crystal, which should give zero, µΩ·cm": 12.3, "states at the Fermi level, per eV and atom": 1.2, "the perfect crystal's states there": 1.8}, "PBEsol": {"the residual resistivity, in µΩ·cm": 71.6, "the same from each cell alone, µΩ·cm": [71.3, 72.1, 71.3], "the same from η of 0.2 to 0.6 eV, µΩ·cm": 76.8, "the same for the perfect crystal, which should give zero, µΩ·cm": 15.0, "states at the Fermi level, per eV and atom": 1.3, "the perfect crystal's states there": 1.9}, "LDA": {"the residual resistivity, in µΩ·cm": 70.9, "the same from each cell alone, µΩ·cm": [70.9, 71.5, 70.5], "the same from η of 0.2 to 0.6 eV, µΩ·cm": 76.1, "the same for the perfect crystal, which should give zero, µΩ·cm": 15.4, "states at the Fermi level, per eV and atom": 1.3, "the perfect crystal's states there": 1.9}}, "the methods' range, as % of their mean": 4, "the resistivity over the number of defects for each 100 of all the sites, µΩ·cm": {"r²SCAN": 12, "PBEsol": 11, "LDA": 11}, "the relaxed cells, in PBEsol": {"density, g/cm³": 6.13, "the perfect crystal's density, g/cm³": 5.98, "swelling over the perfect crystal with as many sites, % by volume (unsure by 0.5 points or more)": 0.7, "the largest principal strain of any cell against the perfect crystal, at equal volumes, % (unsure by up to 2 points)": 0.1, "rms move of the atoms from their sites, Å": 0.02, "shortest and typical distance from an atom of the first element to the nearest of the second, Å": {"Si–Si": [3.98, 4.0], "Si–V": [2.57, 2.59], "V–V": [2.3, 2.32]}}, "the first cell": {"vectors, Å": [[0.002, -9.324, -9.315], [-0.002, -9.325, 9.316], [-13.982, 0.0, 0.003]], "atoms, Å": [["Si", -9.32, -13.97, 0.01], ["Si", -6.99, -11.65, 2.32], ["Si", -9.32, -9.32, -4.64], ["Si", -7.0, -7.01, -2.32], ["Si", -9.32, -9.33, -0.01], ["Si", -7.0, -7.0, 2.32], ["Si", -9.32, -9.33, 4.63], ["Si", -9.33, -4.67, -4.66], ["Si", -9.34, -4.68, 0.0], ["Si", -7.01, -11.65, -6.95], ["Si", -9.32, -13.98, -4.65], ["Si", -7.01, -11.64, -2.31], ["Si", -6.99, -6.98, -6.95], ["Si", -4.66, -13.97, 0.04], ["Si", -2.34, -11.66, 2.33], ["Si", -4.69, -9.3, -4.64], ["Si", -2.33, -6.98, -2.35], ["Si", -4.67, -9.34, 0.0], ["Si", -4.66, -9.35, 4.64], ["Si", -2.31, -16.33, -2.31], ["Si", -4.66, -13.99, 4.64], ["Si", -2.3, -11.66, 6.96], ["Si", -2.33, -16.29, 2.33], ["Si", -13.97, -13.99, 0.03], ["Si", -11.65, -11.67, 2.33], ["Si", -11.65, -6.99, -2.34], ["Si", -13.98, -9.33, 0.02], ["Si", -13.98, -9.35, 4.66], ["Si", -11.66, -16.32, -2.31], ["Si", -13.98, -13.98, 4.65], ["Si", -11.67, -11.66, 6.98], ["Si", -13.96, -4.66, -0.03], ["Si", -11.63, -11.64, -6.98], ["Si", -11.63, -11.66, -2.32], ["Si", -13.97, -9.31, 9.3], ["Si", -11.65, -16.3, 2.33], ["V", -8.16, -13.97, 2.34], ["V", -5.84, -13.97, 2.34], ["V", -9.32, -11.65, 1.18], ["V", -9.31, -11.68, 3.5], ["V", -7.0, -10.48, 0.0], ["V", -7.0, -12.82, 0.0], ["V", -8.16, -9.32, -2.32], ["V", -5.83, -9.34, -2.32], ["V", -9.31, -7.0, -3.49], ["V", -9.35, -7.01, -1.17], ["V", -6.99, -5.82, -4.63], ["V", -7.0, -8.16, -4.64], ["V", -8.15, -9.32, 2.32], ["V", -5.84, -9.33, 2.32], ["V", -9.32, -7.0, 1.17], ["V", -9.3, -6.98, 3.5], ["V", -7.0, -5.83, -0.01], ["V", -6.99, -8.16, 0.0], ["V", -8.17, -9.33, 6.97], ["V", -5.81, -9.33, 6.97], ["V", -9.34, -7.0, 5.82], ["V", -9.33, -16.29, -1.16], ["V", -7.01, -5.83, 4.65], ["V", -6.98, -8.16, 4.65], ["V", -6.99, -16.3, -2.33], ["V", -8.17, -4.68, -2.32], ["V", -5.82, -4.7, -2.35], ["V", -9.33, -11.65, 5.82], ["V", -9.35, -2.36, -1.16], ["V", -7.0, -10.5, 4.66], ["V", -6.99, -12.82, 4.65], ["V", -6.99, -2.35, -2.32], ["V", -8.17, -4.68, 2.33], ["V", -5.85, -4.66, 2.35], ["V", -9.32, -2.34, 1.17], ["V", -9.33, -11.63, -5.8], ["V", -6.99, -1.17, 0.03], ["V", -7.01, -3.51, 0.04], ["V", -8.16, -13.97, -2.32], ["V", -5.82, -13.95, -2.29], ["V", -9.32, -11.64, -3.5], ["V", -9.32, -11.65, -1.16], ["V", -6.99, -10.48, -4.63], ["V", -7.02, -12.81, -4.63], ["V", -8.17, -9.31, -6.97], ["V", -5.83, -9.31, -6.97], ["V", -9.32, -16.3, 1.17], ["V", -9.32, -7.01, -5.81], ["V", -6.99, -15.14, 0.03], ["V", -6.99, -17.47, 0.02], ["V", -9.33, -9.33, -9.31], ["V", -3.5, -13.97, 2.34], ["V", -1.16, -13.97, 2.34], ["V", -4.65, -11.65, 1.18], ["V", -4.68, -11.68, 3.49], ["V", -2.33, -10.49, 0.03], ["V", -2.32, -12.83, 0.02], ["V", -3.49, -9.31, -2.33], ["V", -1.16, -9.31, -2.31], ["V", -4.68, -6.97, -3.49], ["V", -4.65, -7.01, -1.18], ["V", -2.31, -5.82, -4.67], ["V", -2.35, -8.16, -4.66], ["V", -3.51, -9.35, 2.32], ["V", -1.19, -9.33, 2.33], ["V", -4.69, -7.01, 1.15], ["V", -4.7, -7.01, 3.5], ["V", -2.32, -5.84, -0.02], ["V", -2.34, -8.16, -0.02], ["V", -2.35, -7.01, 2.32], ["V", -3.49, -9.33, 6.97], ["V", -1.16, -9.34, 7.0], ["V", -4.65, -7.02, 5.83], ["V", -4.63, -16.3, -1.15], ["V", -2.32, -5.85, 4.68], ["V", -2.33, -8.17, 4.67], ["V", -3.48, -4.66, -2.37], ["V", -1.15, -4.66, -2.34], ["V", -4.64, -11.67, 5.82], ["V", -4.62, -2.35, -1.17], ["V", -2.32, -10.49, 4.63], ["V", -2.32, -12.83, 4.64], ["V", -3.51, -4.66, 2.33], ["V", -1.16, -4.66, 2.29], ["V", -4.68, -2.33, 1.17], ["V", -4.69, -11.64, -5.81], ["V", -2.3, -1.15, -0.04], ["V", -2.3, -3.5, -0.03], ["V", -4.66, -4.68, -0.03], ["V", -2.33, -2.3, 2.29], ["V", -3.5, -14.01, -2.29], ["V", -1.15, -14.01, -2.31], ["V", -4.69, -11.63, -3.47], ["V", -4.67, -11.66, -1.16], ["V", -2.36, -10.47, -4.67], ["V", -2.33, -12.82, -4.67], ["V", -4.68, -13.99, -4.62], ["V", -2.33, -11.66, -2.31], ["V", -3.5, -9.28, -6.97], ["V", -1.16, -9.28, -7.02], ["V", -4.67, -16.3, 1.18], ["V", -4.66, -7.0, -5.81], ["V", -2.33, -15.14, 0.0], ["V", -2.31, -17.47, 0.02], ["V", -4.64, -18.63, 0.0], ["V", -12.81, -13.98, 2.34], ["V", -10.48, -13.98, 2.33], ["V", -0.01, -11.67, 1.17], ["V", -13.98, -11.67, 3.48], ["V", -11.64, -10.49, 0.03], ["V", -11.64, -12.82, 0.01], ["V", -12.82, -9.33, -2.32], ["V", -10.5, -9.32, -2.34], ["V", -13.98, -6.97, -3.49], ["V", -13.97, -7.01, -1.16], ["V", -11.67, -5.82, -4.65], ["V", -11.65, -8.17, -4.66], ["V", -13.98, -9.31, -4.66], ["V", -12.8, -9.34, 2.33], ["V", -10.49, -9.34, 2.32], ["V", -0.01, -6.99, 1.15], ["V", 0.0, -7.03, 3.49], ["V", -11.65, -5.84, -0.02], ["V", -11.65, -8.16, -0.01], ["V", -11.64, -7.01, 2.32], ["V", -12.81, -9.34, 7.0], ["V", -10.48, -9.33, 6.97], ["V", -13.98, -7.03, 5.83], ["V", -13.97, -16.3, -1.15], ["V", -11.63, -5.84, 4.69], ["V", -11.66, -8.17, 4.67], ["V", -12.81, -4.66, -2.35], ["V", -10.5, -4.65, -2.34], ["V", -13.97, -11.67, 5.81], ["V", 0.0, -2.31, -1.16], ["V", -11.66, -10.49, 4.63], ["V", -11.66, -12.82, 4.66], ["V", -12.8, -4.65, 2.31], ["V", -10.49, -4.66, 2.34], ["V", -13.96, -2.32, 1.15], ["V", -13.97, -11.65, -5.84], ["V", -11.66, -1.17, -0.01], ["V", -11.63, -3.49, 0.01], ["V", -12.8, -13.98, -2.31], ["V", -10.49, -14.0, -2.32], ["V", -13.96, -11.67, -3.48], ["V", -13.96, -11.67, -1.16], ["V", -11.65, -10.47, -4.64], ["V", -11.64, -12.82, -4.66], ["V", -13.96, -4.69, 4.66], ["V", -12.81, -9.32, -7.0], ["V", -10.48, -9.31, -6.96], ["V", -13.98, -16.33, 1.16], ["V", -13.98, -6.97, -5.83], ["V", -11.64, -15.14, 0.01], ["V", -11.66, -17.48, 0.0]]}, "notes_on_the_results": {"doubts": ["In our other runs this crystal has imaginary harmonic phonons in PBEsol, though those hadn't converged with their meshes, and the perfect supercell's atoms moved little here. "]}, "run_times": ["relaxations with the learned potential PET-MAD, and not DFT, 4 runs (192 atoms): 17 to 28 s each on 4 vCPUs (Intel Xeon).", "PBEsol test for moments, in VASP, 4 runs (192 atoms): 3,965 to 4,904 s each on 32 vCPUs (AMD EPYC, Intel Xeon).", "PBEsol relaxation, in VASP, 4 runs (192 atoms): 1,529 to 4,655 s each on 32 vCPUs (AMD EPYC, Intel Xeon).", "r²SCAN single point with optical matrix elements, in VASP, 6 runs (192 atoms): 2,789 to 5,117 s each on 32 vCPUs (AMD EPYC, Intel Xeon).", "PBEsol single point with optical matrix elements, in VASP, 6 runs (192 atoms): 2,505 to 3,820 s each on 32 vCPUs (AMD EPYC, Intel Xeon).", "LDA single point with optical matrix elements, in VASP, 6 runs (192 atoms): 3,089 to 21,693 s each on 32 vCPUs (AMD EPYC, Intel Xeon)."]}